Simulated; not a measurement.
{"material": "amorphous Si₇₈La₁₆B₆ oxynitride with 44% N", "family": "silicate glasses and oxynitrides", "design": {"base": "Si", "second": "B", "second_percent": 6, "third": "La", "third_percent": 16, "fourth": null, "fourth_percent": 0, "nitrogen": 44}, "nominal_atomic_percent": {"B": 2.35, "La": 6.28, "N": 26.74, "O": 34.03, "Si": 30.6}, "method": "One cell of this glass, which learned potentials quenched from the melt and DFT then relaxed. One cell's values scatter about the glass's. Springs kept the hot anions from pairing. So fast a quench leaves more disorder than a real glass has, and the composition may really crystallise or unmix. VASP then calculated the cells in r²SCAN+rVV10 at one k-point, without spin. A learned potential proposes how the ions follow a strain or a field, and directions in which it slides are pinned. That can leave one cell's modulus a fifth too high. The moduli are Voigt's averages, an upper bound. Neighbours are counted within 1.32 times the cation's usual distance to its three nearest anions, and their means are over the cations. The mean bond length averages each kind of bond's median. The formation energy is from the elements' crystals and molecules, with no correction. The electrons' responses are plain r²SCAN's. The spectrum is of independent electrons on a finer mesh, with the empty bands raised by HSE06's shift. Tauc's line is fitted where α is 30,000 to 200,000 per cm, and no gap is given where it ends well below the cells' lowest transitions. The index is at 633 nm, from ε∞ in a finite field, with that spectrum's dispersion.", "check_against_measurements": {"summary": "Against measurements on dense films and bulk glasses of oxides and oxynitrides, this method's mean error, and its root-mean-square error in a change, were: density 1% low and 5% (45 cases); Young's modulus 18% low and 21% (29 cases); index 1% high and 3% (34 cases); dielectric constant κ 3% low and 37% (76 cases); Tauc gap 13% low and 23% (31 cases, and 1 with no value). Over amorphous materials of all sorts, they were 1% high and 2% for 50 bond lengths, and 1% high and 13% for 53 coordination numbers. No formation energy or thermal conductivity was compared.", "properties": {"density": {"bar": "met", "least_change_taken_as_resolved": "12%"}, "Young's modulus": {"bar": "missed, with an error in a change of 21% (23% among films), against a bar of 11% and 64% for predicting no change", "least_change_taken_as_resolved": "26%"}, "refractive index": {"bar": "missed, with an error in a change of 4.1% among films, against a bar of 3.5% and 19% for predicting no change", "least_change_taken_as_resolved": "7%"}, "dielectric constant κ": {"bar": "missed, with an error in a change of 37% (45% among films), against a bar of 15% and 90% for predicting no change", "least_change_taken_as_resolved": "45%"}, "Tauc gap": {"bar": "missed, with an error in a change of 23%, against a bar of 9% and 39% for predicting no change", "least_change_taken_as_resolved": "26%"}, "mean bond length": {"bar": "missed, with an error in a change of 2.7% among films, against a bar of 2% and 22% for predicting no change", "least_change_taken_as_resolved": "4%"}, "mean coordination number": {"bar": "missed, with an error in a change of 13% (15% among films), against a bar of 10% and 69% for predicting no change", "least_change_taken_as_resolved": "17%"}}}, "atoms_in_the_cell": {"B": 3, "La": 6, "N": 27, "O": 35, "Si": 31}, "density_g_per_cm3": 3.244, "youngs_modulus_gpa": 98.177, "mean_coordination": 4.325, "mean_bond_length_angstrom": 1.89, "formation_energy_ev_per_atom": -2.144, "static_dielectric_constant": 8.594, "refractive_index": 1.796, "tauc_gap_ev": 4.72, "bulk_modulus_gpa": 64.644, "shear_modulus_gpa": 39.369, "electronic_dielectric_constant": 3.153, "hse06_gap_between_levels_at_gamma_ev": 4.6, "failures": [], "structure_from_the_learned_potential": {"cubic_cell_side_angstrom": 11.134, "positions_angstrom": {"B": [[8.553, 2.855, 10.666], [3.08, 10.48, 10.265], [10.174, 1.079, 0.351]], "La": [[2.221, 7.837, 10.729], [10.754, 5.215, 6.997], [7.446, 7.435, 7.463], [2.085, 0.726, 2.249], [9.165, 7.229, 3.276], [6.185, 6.968, 0.352]], "N": [[3.7, 1.889, 8.152], [5.121, 2.349, 3.801], [10.116, 7.639, 7.502], [3.813, 6.096, 1.256], [0.071, 9.311, 9.863], [3.105, 3.942, 10.287], [4.328, 3.243, 1.411], [2.826, 8.758, 5.071], [10.807, 9.974, 7.047], [0.136, 4.977, 4.502], [8.08, 4.911, 7.614], [8.905, 1.456, 10.957], [6.74, 4.464, 1.965], [3.318, 11.066, 6.719], [4.192, 9.66, 10.28], [4.441, 0.494, 1.851], [2.98, 6.321, 8.93], [0.961, 5.746, 10.565], [8.894, 3.486, 5.164], [8.401, 9.007, 5.58], [0.073, 8.25, 4.773], [1.038, 10.949, 4.91], [1.61, 4.424, 1.808], [5.487, 3.732, 8.427], [4.506, 4.783, 3.636], [2.276, 6.314, 3.767], [2.215, 0.019, 9.303]], "O": [[9.012, 3.874, 0.328], [5.62, 10.72, 8.143], [1.367, 9.714, 2.627], [3.901, 3.54, 6.084], [8.092, 10.669, 1.505], [6.794, 5.694, 9.807], [6.32, 4.103, 5.816], [4.679, 7.416, 3.736], [8.216, 6.045, 5.273], [6.211, 10.777, 4.088], [4.739, 1.752, 10.416], [9.957, 9.946, 3.312], [4.139, 7.25, 6.671], [8.507, 0.975, 3.685], [1.655, 6.593, 6.341], [1.155, 4.311, 8.257], [9.872, 1.035, 5.938], [0.161, 0.967, 10.713], [8.275, 6.4, 1.136], [0.971, 1.283, 7.257], [10.561, 2.459, 3.723], [11.114, 6.764, 1.792], [2.1, 10.343, 0.251], [7.27, 8.511, 3.196], [7.716, 3.096, 9.646], [10.384, 0.713, 1.672], [5.82, 8.743, 5.583], [1.763, 8.425, 8.053], [9.367, 4.708, 2.68], [6.438, 8.444, 9.376], [6.617, 1.712, 1.01], [2.317, 3.335, 4.077], [3.583, 0.108, 4.143], [5.753, 1.654, 6.548], [6.753, 10.769, 10.448]], "Si": [[0.114, 8.808, 8.253], [2.705, 7.136, 7.532], [5.035, 0.628, 3.462], [0.107, 0.275, 6.32], [4.238, 2.936, 9.395], [7.838, 4.614, 5.948], [4.978, 1.751, 0.876], [0.631, 5.57, 1.015], [2.702, 10.461, 5.279], [2.405, 0.857, 7.877], [3.261, 4.441, 0.843], [1.541, 4.741, 3.58], [0.368, 9.696, 3.851], [0.869, 10.711, 10.235], [3.911, 3.434, 4.477], [4.396, 8.028, 5.232], [7.043, 4.392, 8.884], [7.531, 0.552, 0.347], [5.34, 3.246, 6.786], [1.64, 7.448, 4.907], [9.974, 8.743, 6.139], [10.051, 4.015, 3.963], [2.023, 5.007, 9.423], [9.182, 0.023, 2.568], [8.245, 4.791, 1.461], [7.008, 9.345, 4.542], [9.349, 1.902, 4.712], [4.743, 0.689, 7.367], [5.695, 9.883, 9.555], [5.453, 3.736, 2.655], [3.833, 6.208, 3.011]]}}, "structure_relaxed_by_dft": {"cubic_cell_side_angstrom": 11.104, "positions_angstrom": {"B": [[8.537, 2.84, 10.627], [3.083, 10.459, 10.223], [10.159, 1.087, 0.344]], "La": [[2.168, 7.83, 10.752], [10.713, 5.183, 6.998], [7.441, 7.41, 7.485], [2.059, 0.739, 2.242], [9.162, 7.208, 3.277], [6.187, 6.967, 0.389]], "N": [[3.687, 1.909, 8.12], [5.108, 2.337, 3.791], [10.088, 7.609, 7.489], [3.801, 6.082, 1.262], [0.053, 9.297, 9.851], [3.076, 3.917, 10.277], [4.353, 3.24, 1.384], [2.816, 8.727, 5.074], [10.771, 9.95, 7.036], [0.131, 4.961, 4.499], [8.061, 4.902, 7.597], [8.893, 1.451, 10.914], [6.735, 4.492, 1.964], [3.308, 11.075, 6.67], [4.181, 9.618, 10.247], [4.424, 0.485, 1.829], [2.962, 6.303, 8.944], [0.919, 5.712, 10.526], [8.844, 3.466, 5.138], [8.38, 8.987, 5.561], [0.073, 8.216, 4.768], [1.026, 10.915, 4.887], [1.603, 4.396, 1.808], [5.459, 3.755, 8.417], [4.492, 4.76, 3.619], [2.278, 6.279, 3.779], [2.21, 0.018, 9.255]], "O": [[9.014, 3.861, 0.316], [5.598, 10.68, 8.091], [1.363, 9.672, 2.607], [3.87, 3.544, 6.072], [8.088, 10.613, 1.464], [6.791, 5.697, 9.787], [6.28, 4.152, 5.811], [4.676, 7.391, 3.745], [8.247, 6.027, 5.258], [6.185, 10.734, 4.081], [4.734, 1.742, 10.368], [9.923, 9.919, 3.31], [4.129, 7.221, 6.677], [8.45, 0.978, 3.636], [1.644, 6.561, 6.35], [1.159, 4.272, 8.232], [9.808, 0.998, 5.903], [0.186, 0.999, 10.686], [8.296, 6.389, 1.108], [0.95, 1.295, 7.225], [10.528, 2.434, 3.715], [0.015, 6.755, 1.783], [2.097, 10.324, 0.243], [7.247, 8.471, 3.178], [7.678, 3.087, 9.624], [10.366, 0.714, 1.666], [5.81, 8.713, 5.584], [1.754, 8.404, 8.051], [9.367, 4.688, 2.659], [6.43, 8.427, 9.341], [6.613, 1.702, 1.019], [2.306, 3.293, 4.064], [3.563, 0.096, 4.103], [5.762, 1.682, 6.542], [6.722, 10.764, 10.392]], "Si": [[0.101, 8.789, 8.242], [2.694, 7.11, 7.541], [5.018, 0.616, 3.437], [0.092, 0.274, 6.295], [4.219, 2.941, 9.374], [7.815, 4.611, 5.93], [4.975, 1.735, 0.857], [0.608, 5.526, 1.006], [2.689, 10.431, 5.25], [2.394, 0.878, 7.84], [3.255, 4.426, 0.854], [1.535, 4.713, 3.578], [0.367, 9.657, 3.836], [0.865, 10.698, 10.196], [3.901, 3.416, 4.468], [4.385, 8.002, 5.24], [7.023, 4.389, 8.865], [7.521, 0.549, 0.325], [5.311, 3.269, 6.78], [1.635, 7.409, 4.909], [9.943, 8.712, 6.128], [10.022, 3.994, 3.957], [2.004, 4.985, 9.408], [9.155, 0.013, 2.545], [8.246, 4.782, 1.443], [6.993, 9.306, 4.535], [9.289, 1.883, 4.688], [4.737, 0.705, 7.33], [5.673, 9.862, 9.513], [5.458, 3.728, 2.645], [3.827, 6.192, 3.012]]}}, "run_times": ["melt and quench on the learned potential PET-MAD-S 1.6, 6 runs (97 to 102 atoms): 4,440 to 7,670 s each on 4 vCPUs (AMD EPYC, Intel Xeon).", "r²SCAN+rVV10 relaxation in VASP, 6 runs (97 to 102 atoms): 271 to 3,839 s each on 16 vCPUs (AMD EPYC, Intel Xeon).", "r²SCAN response to a field in VASP, 3 runs (97 to 102 atoms): 876 to 1,918 s each on 16 vCPUs (AMD EPYC, Intel Xeon).", "r²SCAN+rVV10 force constants in VASP, 3 runs (97 to 102 atoms): 470 to 972 s each on 16 vCPUs (Intel Xeon).", "r²SCAN+rVV10 elastic constants in VASP, 6 runs (97 to 102 atoms): 795 to 2,296 s each on 16 vCPUs (AMD EPYC, Intel Xeon).", "HSE06 levels in VASP, 4 runs (97 to 102 atoms): 176 to 962 s each on 16 vCPUs (AMD EPYC, Intel Xeon).", "r²SCAN optical spectrum in VASP, 4 runs (97 to 102 atoms): 510 to 892 s each on 16 vCPUs (AMD EPYC, Intel Xeon).", "r²SCAN response to a field in VASP, with no result: 133 s on 16 vCPUs (AMD EPYC)."]}